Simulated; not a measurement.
{"material": "amorphous In₇₈Al₁₃Si₉ oxide", "nominal_atomic_percent": {"Al": 5.11, "In": 30.65, "O": 60.71, "Si": 3.54}, "how_its_cells_were_made": "The learned potential PET-MAD-S 1.6 cooled 6 melts of about 100 atoms (starting temperature 3100 to 3500 K) at 69 to 77 K/ps, with its pressure corrected to DFT's, to 45% of their starting temperature, and then to 300 K in a few ps. VASP, in r²SCAN+rVV10 without spin, then relaxed each glass's atoms and volume at 0 K. Springs kept the hot anions from pairing. So fast a quench leaves more disorder than a real glass has, and the composition may really crystallise or unmix.", "cell": "Number 2 of 6. One cell's values scatter about the glass's.", "atoms_in_the_cell": {"Al": 5, "In": 31, "O": 60, "Si": 3}, "structure": {"method": "A learned potential's quench, last relaxed in r²SCAN+rVV10 by our DFT code.", "cubic_cell_side_angstrom": 10.887, "positions_angstrom": {"Al": [[8.04, 2.53, 9.87], [9.15, 7.21, 7.98], [0.01, 0.43, 7.71], [5.01, 1.23, 10.57], [2.83, 2.49, 1.14]], "In": [[3.72, 2.14, 4.4], [4.35, 10.13, 8.15], [8.54, 2.71, 6.7], [1.71, 5.77, 0.12], [10.88, 1.32, 10.41], [2.0, 5.36, 5.77], [0.86, 4.53, 2.89], [5.76, 1.72, 7.12], [4.73, 10.08, 2.46], [5.67, 4.37, 0.39], [6.34, 8.21, 0.09], [0.68, 7.89, 3.15], [8.95, 2.96, 2.7], [2.79, 9.11, 0.19], [5.44, 5.15, 5.83], [3.93, 6.87, 2.68], [1.41, 8.19, 8.41], [8.9, 5.76, 0.58], [7.68, 10.28, 8.67], [9.09, 5.66, 4.84], [1.12, 0.51, 2.47], [3.87, 7.98, 5.6], [7.11, 8.61, 6.01], [8.04, 0.31, 1.12], [3.74, 5.88, 8.55], [7.31, 5.18, 8.55], [2.68, 2.79, 7.93], [0.38, 2.44, 5.18], [0.04, 4.67, 8.58], [10.06, 9.07, 0.2], [7.86, 8.24, 2.9]], "O": [[8.56, 8.78, 7.5], [6.57, 3.8, 7.11], [1.92, 9.47, 2.13], [0.36, 6.01, 4.45], [10.23, 10.83, 1.29], [2.17, 4.45, 9.23], [4.52, 1.31, 8.86], [3.04, 1.54, 2.61], [10.08, 1.29, 6.43], [5.37, 0.67, 3.83], [7.27, 6.83, 1.35], [1.48, 0.47, 4.77], [4.79, 8.48, 3.81], [8.53, 7.62, 4.69], [1.72, 1.3, 0.5], [2.63, 7.04, 7.09], [3.68, 6.09, 4.65], [9.97, 10.79, 9.11], [9.15, 3.53, 8.58], [3.77, 4.52, 6.98], [6.74, 9.64, 1.83], [7.53, 4.16, 10.43], [10.68, 5.17, 10.6], [4.44, 8.16, 1.13], [0.05, 2.32, 3.04], [5.62, 7.19, 6.55], [2.93, 7.08, 9.98], [3.31, 9.91, 6.24], [4.35, 2.77, 0.3], [7.44, 9.96, 4.47], [9.81, 7.94, 2.01], [0.78, 9.9, 6.96], [8.15, 9.54, 10.61], [1.06, 1.6, 8.53], [8.4, 6.76, 9.54], [2.04, 3.6, 4.45], [10.84, 6.77, 7.98], [1.89, 6.51, 2.14], [3.78, 1.81, 6.4], [5.5, 5.65, 9.6], [5.0, 5.16, 2.19], [7.6, 1.52, 8.37], [4.27, 10.8, 0.56], [5.21, 3.59, 4.31], [9.17, 2.18, 0.33], [7.14, 1.62, 5.5], [9.65, 4.92, 2.43], [1.66, 8.63, 4.81], [0.9, 3.87, 6.83], [6.89, 5.44, 4.2], [6.74, 1.43, 10.76], [6.98, 3.62, 2.17], [6.12, 10.4, 7.01], [5.84, 9.21, 9.31], [0.81, 8.19, 10.47], [2.62, 9.74, 9.11], [8.48, 5.93, 6.93], [9.32, 3.58, 4.92], [2.09, 4.04, 1.31], [7.96, 1.15, 3.05]], "Si": [[6.96, 0.61, 4.25], [6.08, 4.43, 3.22], [1.77, 10.01, 5.66]]}}, "density": {"method": "The volume that VASP's r²SCAN+rVV10 gave after the learned potential's quench.", "known_error": "It was 4% from the measured density (root mean square) in 45 oxide glasses and dense films.", "g_per_cm3": 6.1}, "thermal_conductivity": {"method": "Calculated by the harmonic theory of Allen and Feldman, in r²SCAN+rVV10 without spin, by our plane-wave PAW DFT code. That relaxed the cell's atoms again at its volume, to 0.003 eV/Å, and found its force constants by perturbation theory, at 500 eV and Γ. They were interpolated to 4×4×4 wavevectors, with the long-ranged forces of the Born charges. A mode's diffusivity sums its couplings to the others by the heat flux, and we gave that sum's delta function a Gaussian's standard deviation of 1.1 meV, which is four spacings of the lower half of the modes. The modes have Bose–Einstein statistics, and the structure is frozen at every temperature. Anharmonicity, the long free paths of sound waves, any electrons' heat and a film's interfaces are left out.", "known_error": "It usually reads low, and it failed its check on films. For about 55 bulk oxide glasses at room temperature, it gave a median 0.8 of the measured value, and 0.65 to 1.1 for eight in ten. About a quarter of those were measured as diffusivities, which we multiplied by our own heat capacities. For 19 oxide and nitride films the median was 0.8 too, but that range was 0.5 to 1.6, and it predicted the changes between one laboratory's films no better than assuming none. In–Zn and In–Ga–Zn oxides read 0.45 to 0.75, and no oxide of Hf or Zr could be checked. Other temperatures are nearly unchecked, and the cold values can be much lower still, as Si₃N₄'s was at 100 K.", "at_300_k_w_per_m_k": 0.689, "along_x_y_and_z_at_300_k_w_per_m_k": [0.684, 0.674, 0.708], "by_temperature_w_per_m_k": {"100 K": 0.393, "150 K": 0.514, "200 K": 0.595, "250 K": 0.651, "300 K": 0.689, "400 K": 0.734, "500 K": 0.759, "600 K": 0.773}}, "dielectric_response": {"method": "Perturbation theory in r²SCAN+rVV10 by our DFT code, on a shifted 2×2×2 mesh, with the ions' part from the harmonic modes at Γ. One soft mode can dominate that part in a cell.", "known_error": "These weren't themselves checked against measurements. In 356 oxide cells both constants were a median 2% above those of a method in VASP, whose static constant erred by about 25% against measured oxides. That one was 1.6 to 1.8 times too high for five of nine films with much La or Zr, and only 0.4 to 0.6 of the four highest measured constants, those of Nb₂O₅, SrTa₂O₆, LaLuO₃ and a bismuth borate.", "electronic_dielectric_constant": 4.01, "static_dielectric_constant": 13.9, "mean_born_charges_e": {"Al": 2.75, "In": 3.22, "O": -2.06, "Si": 3.31}}, "run_times": ["r²SCAN+rVV10 relaxation, perturbation theory with a field and Allen–Feldman sums in our DFT code (99 atoms): 571 s on 16 vCPUs (AMD EPYC)."]}